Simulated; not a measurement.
{"formula": "SrCa2Ni9", "space_group": "R-3m", "property": "orbital make-up of the electronic states", "method": {"name": "r²SCAN, with Löwdin's projections of the states", "program": "our DFT code", "known_error": "In our tests on 61 crystals, our DFT code and VASP agreed within 0.05 eV on a centre and 1 point on a share nine times in ten, but another choice of orbitals often changes a share by 10 to 60% of itself, and typically moves a centre by 0.1 eV, or by 0.3 for an early metal's d and 0.7 for a metal's p."}, "notes": ["Our DFT code projects the states on free atoms' orbitals, made orthogonal by Löwdin's method, and our own script averages over energy, so counts and shares are approximate.", "A shell's centre is the mean energy of the middle 80% of its filled states, over all its element's atoms, and its marks are the means around their 10% and 90% points. Its count includes its share of the bonds, so a formally empty shell has one too.", "Energies are from the Fermi level, and states are counted down to −12 eV. A shell may have gaps between its marks, so its centre is a mean and needn't be a level. Weight in a distant band can pull a mark far out, and the centre too.", "Densities of states are of both spins, and are converged to about 5%, except beside narrow peaks and in dips. Those at the Fermi level are averaged over about 0.1 eV, so beside a steep edge they take in its tail.", "The rest of the states lies in shells that aren't named, such as most elements' outer s, or in no orbital, as between the atoms. Most metals' empty p shells aren't projected on, so their neighbours' counts and shares take in part of that weight.", "The empty d shells of Sr and Ca are projected on for the shares, and not for the counts.", "The d shells of Sr and Ca are wide enough to take in part of the neighbours' states, so their weight at the Fermi level can be too high.", "The remaining notes are on the crystal's structure and ground state.", "r²SCAN can give a metal moments that are too large, or that the real one lacks, and can choose the wrong order."], "caution": "The crystal's structure or ground state is in some doubt; see the notes after the results.", "values": {"filled_shells": {"Ni 3d": {"electrons_per_atom": 8.9, "centre_eV": -1.75, "lower_mark_eV": -3.1, "upper_mark_eV": -0.6}}, "states_at_the_fermi_level_per_eV_per_atom": 0.69, "mean_states_per_eV_per_atom_in_ranges_from_the_fermi_level": {"−1.5 to 0 eV": 2.07, "−0.3 to 0 eV": 0.86, "0 to 0.3 eV": 0.63, "0 to 1.5 eV": 0.52}, "shares_at_the_fermi_level_percent": {"Ni 3d": 80, "Ca 3d": 4, "Sr 4d": 2, "the rest": 14}, "states_at_the_fermi_level_per_eV_per_atom_of_its_element": {"Sr 4d": 0.18, "Ca 3d": 0.15, "Ni 3d": 0.74}}, "structure": {"cell": {"a": 5.019, "c": 24.02}, "sites": [["Sr", "3a", 0, 0, 0], ["Ca", "6c", 0, 0, 0.141], ["Ni", "3b", 0, 0, 0.5], ["Ni", "6c", 0, 0, 0.3319], ["Ni", "18h", 0.165, 0.835, 0.4145]], "relaxed_in": "r²SCAN", "starting_structure": "a calculated one from the Alexandria database"}, "ground_state": {"method": "r²SCAN", "program": "our DFT code", "energy_above_hull_meV_per_atom": 26, "magnetic_order": "ferromagnetic", "kind_of_order_is_decided_in_this_method": false}, "notes_on_the_results": {"notes": ["Within 1.5 eV of the Fermi level the density of states, per eV and atom and averaged over about 0.1 eV, is highest (3.03) at −1.10 eV. Within 1.5 eV of the Fermi level it is lowest (0.34) at +0.85 eV.", "The remaining notes are on the crystal's structure and ground state.", "The magnetic order is undecided, since the lowest states are too close to rank with confidence."]}, "run_times": {"this_property": ["Our DFT code, r²SCAN single point with density of states, 2 runs (12 atoms, 8×8×8 k-mesh, 15×15×15 k-mesh for the density of states, spin-polarised): 57 to 76 s each on 16 vCPUs (AMD EPYC).", "Of these, the runs added for the analysis of the shells (methods run: r²SCAN) used 20 vCPU-minutes.", "Of these, the runs added for the analysis of the Fermi level (methods run: r²SCAN) used 15 vCPU-minutes.", "A calculation may also rest on runs that weren't added for it."]}}